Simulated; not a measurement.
{"formula": "MgRhGa", "space_group": "I4mm", "property": "magnetic moments under pressure", "method": {"name": "r²SCAN, from cells of slightly less and more volume with the shape and atoms relaxed, at 0 K", "program": "dft", "known_error": "In our tests of r²SCAN on three strongly magnetic metals, the net moment's fall with pressure was within 12% of the measured one in two of them, but three times too small in YFe₂, and in 29 crystals whose d ln m/d ln V was 1 or more, another meta-GGA found no magnetic order in half, and typically differed by a factor of two in the rest."}, "caution": "The crystal's structure or ground state is in some doubt; see the notes after the results.", "structure": {"cell": {"a": 3.154, "c": 9.226}, "sites": [["Mg", "2a", 0, 0, 0], ["Rh", "2a", 0, 0, 0.3265], ["Ga", "2a", 0, 0, 0.6917]], "relaxed_in": "r²SCAN", "starting_structure": "a calculated one from the Alexandria database"}, "values": {"log_moment_slope_with_log_volume": 1.86, "hydrostatic_bulk_modulus_GPa": 96.4}, "ground_state": {"method": "r²SCAN", "program": "dft", "energy_above_hull_meV_per_atom": 67, "magnetic_order": "ferromagnetic"}, "notes_on_the_results": {"notes": ["With 2% less and more volume (steps of 0.02 in ln V), and the shape and atoms relaxed, in the same magnetic order, the pressure changes by +2.03 and −1.82 GPa, which is a bulk modulus of 96.4 GPa. Each 1% of volume changes a by 0.19% and c by 0.62%.", "The integral of the spin density's size, which is 0.11 μB per atom, changes by −3.61% when squeezed and by +3.83% when stretched, so d ln m/d ln V is 1.86. The net moment changes by −0.009 and +0.010 μB per formula unit.", "The remaining notes are on the crystal's structure and ground state.", "DFT often gives a metal weak moments that the real one lacks, so this one's may not be real."]}, "run_times": {"this_property": ["r²SCAN relaxation in a fixed cell, 5 runs (3 atoms, 4,608 k-points, spin-polarised): from 7 s (1 step) to 14 s (2 steps) on 16 vCPUs, summing to 56 s."]}}